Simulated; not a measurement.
{"material": "amorphous P₀.₇Mg₀.₃O₂.₀₅ on Si", "family": "amorphous insulators on silicon, germanium and other cubic channels", "design": {"channel": "Si", "host": "P", "guest": "Mg", "share": 0.3, "nitrogen": 0}, "what": "one periodic stack of amorphous P₀.₇Mg₀.₃O₂.₀₅ and Si(001), with two interfaces", "formula": "Mg12O98P28Si88", "method": "A stack is periodic, with two abrupt interfaces on Si(001), and has no native oxide, interlayer, hydrogen or fixed charge. The insulator has just enough extra anions to take the electrons of the faces' cut bonds. The insulator was melted and quenched between the faces by the learned potential PET-MAD, with every mass set to 25 u, under restraints that keep the channel whole, its back bonds free of anions, the anions apart and the film unpolarised. Then r²SCAN relaxed it for up to about eight steps at one k-point, with the channel's inner planes held, and lined up the two sides by the potentials at their atoms. The insulator's edges are medians over 6 cells of the glass alone, which PET-MAD quenched and r²SCAN relaxed. They are from PBE0 with 1/ε∞ of exact exchange, in one snapshot of PET-MAD's zero-point and 300 K vibrations. The channel's edges are HSE06's at r²SCAN's lattice, with the valence edge raised as spin–orbit coupling raises r²SCAN's. The code is our DFT code, but for the channel's lattice and spin–orbit shift and the glass's ε∞, which are VASP's.", "check_against_measurements": {"summary": "This method failed its check, against internal photoemission from one group on 12 channels and photoemission from seven groups on silicon. Between channels, a change in the insulator's conduction edge over the channel's valence edge was 0.68 eV off (root mean square), where 0.5 was allowed and predicting no change gives 0.70. A change of insulator was 0.69 eV off for electrons, against 0.64, and 0.87 for holes, against 0.92. Without silica, both were about twice as far off as predicting no change. Against internal photoemission, the conduction edges of insulators other than silica lay 0.5 eV too low on silicon, on average, and 0.5 eV too high on germanium. Barriers for holes were 0.7 eV too high on average, and Al₂O₃'s and HfO₂'s on silicon 0.9 to 2.3 eV too high. Nine of the alloy channels weren't compared, SiGe among them. The channel's gap, which the barrier for electrons subtracts, is unchecked, as are the density, the permittivity and the bonds.", "properties": {}}, "caveats": ["The potential feels no long-range field, and it sets where the ions near the interface end up, and so the interface's dipole. Melting eight pairs again in r²SCAN moved their mean barriers by up to 0.7 eV, and the standard errors leave that out.", "A stack has a gap if r²SCAN gives it over 0.3 eV at its one k-point. The others are averaged in, and the mean is unsound if they are the majority.", "By our own rule, a cell is partly crystallised if its cations' strongest Bragg peak is over half a perfect crystal's. Glassy ones have 0.15 to 0.4 of it, and some lie between.", "The hybrid's gaps of these glasses can miss those of real films by about 2 eV either way. Silica's is 9.9 eV against a measured 8.9 (Afanas'ev and Stesmans, 2000)."], "this_stack": {"electron_barrier_ev": 3.044, "hole_barrier_ev": 5.22, "r2scan_gap_at_one_k_point_ev": 1.2}, "mean_of_all_stacks": {"electron_barrier_ev": null, "hole_barrier_ev": null, "percent_with_a_gap": 30.0}, "partly_crystallised": false, "strongest_bragg_peak_of_the_cations": 0.222, "mean_atom_of_the_channel_faces": {"bonds_to_insulator_anions": 2.25, "bonds_to_insulator_cations": 0.062, "bonds_along_the_face": 0.0, "share_with_under_four_bonds": 0.0}, "largest_force_left_ev_angstrom": 0.092, "quench_ps": 15.0, "structure_from_learned_potential": {"lattice_angstrom": [[10.88, 0.0, 0.0], [0.0, 10.88, 0.0], [0.0, 0.0, 33.051]], "sites_fractional": [["Si", 0.9386, 0.9712, 0.414], ["Si", 0.2778, 0.2361, 0.4099], ["Si", 0.0485, 0.5081, 0.4145], ["Si", 0.2409, 0.8541, 0.4317], ["Si", 0.48, 0.9647, 0.4052], ["Si", 0.7103, 0.2764, 0.4051], ["Si", 0.5078, 0.6117, 0.437], ["Si", 0.7519, 0.7482, 0.423], ["Si", 0.1445, 0.3674, 0.3716], ["Si", 0.3742, 0.1073, 0.3647], ["Si", 0.1063, 0.8791, 0.3754], ["Si", 0.4463, 0.5678, 0.3691], ["Si", 0.5965, 0.401, 0.3612], ["Si", 0.8523, 0.1319, 0.373], ["Si", 0.64, 0.8657, 0.3704], ["Si", 0.8808, 0.6215, 0.377], ["Si", 0.0001, 0.2476, 0.3324], ["Si", 0.2368, 0.9908, 0.3286], ["Si", 0.9971, 0.7445, 0.3318], ["Si", 0.2617, 0.501, 0.3318], ["Si", 0.495, 0.2451, 0.3266], ["Si", 0.7474, 0.0008, 0.3285], ["Si", 0.5073, 0.7456, 0.3305], ["Si", 0.7571, 0.5047, 0.3292], ["Si", 0.125, 0.125, 0.288], ["Si", 0.375, 0.375, 0.288], ["Si", 0.125, 0.625, 0.288], ["Si", 0.375, 0.875, 0.288], ["Si", 0.625, 0.125, 0.288], ["Si", 0.875, 0.375, 0.288], ["Si", 0.625, 0.625, 0.288], ["Si", 0.875, 0.875, 0.288], ["Si", 0.0, 0.0, 0.2469], ["Si", 0.25, 0.25, 0.2469], ["Si", 0.0, 0.5, 0.2469], ["Si", 0.25, 0.75, 0.2469], ["Si", 0.5, 0.0, 0.2469], ["Si", 0.75, 0.25, 0.2469], ["Si", 0.5, 0.5, 0.2469], ["Si", 0.75, 0.75, 0.2469], ["Si", 0.125, 0.375, 0.2057], ["Si", 0.375, 0.125, 0.2057], ["Si", 0.125, 0.875, 0.2057], ["Si", 0.375, 0.625, 0.2057], ["Si", 0.625, 0.375, 0.2057], ["Si", 0.875, 0.125, 0.2057], ["Si", 0.625, 0.875, 0.2057], ["Si", 0.875, 0.625, 0.2057], ["Si", 0.0, 0.25, 0.1646], ["Si", 0.25, 0.0, 0.1646], ["Si", 0.0, 0.75, 0.1646], ["Si", 0.25, 0.5, 0.1646], ["Si", 0.5, 0.25, 0.1646], ["Si", 0.75, 0.0, 0.1646], ["Si", 0.5, 0.75, 0.1646], ["Si", 0.75, 0.5, 0.1646], ["Si", 0.125, 0.125, 0.1234], ["Si", 0.375, 0.375, 0.1234], ["Si", 0.125, 0.625, 0.1234], ["Si", 0.375, 0.875, 0.1234], ["Si", 0.625, 0.125, 0.1234], ["Si", 0.875, 0.375, 0.1234], ["Si", 0.625, 0.625, 0.1234], ["Si", 0.875, 0.875, 0.1234], ["Si", 0.0013, 0.9932, 0.0803], ["Si", 0.2536, 0.2453, 0.0843], ["Si", 0.002, 0.5024, 0.0826], ["Si", 0.2487, 0.7464, 0.0825], ["Si", 0.5001, 0.9998, 0.0833], ["Si", 0.754, 0.2461, 0.082], ["Si", 0.5102, 0.4954, 0.0818], ["Si", 0.7526, 0.7487, 0.0804], ["Si", 0.1383, 0.3792, 0.0456], ["Si", 0.3735, 0.1218, 0.0424], ["Si", 0.1223, 0.8612, 0.0381], ["Si", 0.3844, 0.6286, 0.0439], ["Si", 0.6261, 0.3605, 0.0392], ["Si", 0.877, 0.1193, 0.0392], ["Si", 0.6267, 0.8802, 0.0419], ["Si", 0.8763, 0.6189, 0.0386], ["Si", 0.0036, 0.2655, 0.0072], ["Si", 0.2687, 0.9749, 0.0025], ["Si", 0.0059, 0.7267, 0.9934], ["Si", 0.3004, 0.4667, 0.0073], ["Si", 0.4893, 0.2357, 0.9951], ["Si", 0.7114, 0.0342, 0.9995], ["Si", 0.4835, 0.7741, 0.0026], ["Si", 0.7831, 0.4573, 0.0018], ["O", 0.3193, 0.065, 0.6214], ["P", 0.2427, 0.6166, 0.4725], ["O", 0.753, 0.4915, 0.9544], ["O", 0.9219, 0.3083, 0.822], ["O", 0.9699, 0.7395, 0.7366], ["O", 0.7594, 0.9828, 0.9547], ["O", 0.3819, 0.777, 0.8636], ["O", 0.4351, 0.1191, 0.8818], ["P", 0.6707, 0.0243, 0.6546], ["O", 0.2673, 0.0463, 0.7637], ["O", 0.1493, 0.5147, 0.611], ["P", 0.9594, 0.4425, 0.8176], ["O", 0.3283, 0.3126, 0.809], ["O", 0.3604, 0.3427, 0.8945], ["O", 0.9843, 0.3661, 0.6284], ["P", 0.1239, 0.122, 0.9366], ["O", 0.8247, 0.5161, 0.6985], ["P", 0.0994, 0.383, 0.5996], ["O", 0.4169, 0.3656, 0.6315], ["O", 0.5584, 0.2645, 0.8242], ["O", 0.4608, 0.7042, 0.7955], ["O", 0.2948, 0.5686, 0.8216], ["O", 0.5174, 0.7534, 0.6976], ["O", 0.7974, 0.3102, 0.6633], ["O", 0.0958, 0.2231, 0.969], ["Mg", 0.4568, 0.7818, 0.9171], ["O", 0.6879, 0.6931, 0.8455], ["O", 0.6564, 0.6142, 0.5281], ["O", 0.3429, 0.575, 0.7462], ["P", 0.8798, 0.3774, 0.4697], ["O", 0.9619, 0.1454, 0.6548], ["P", 0.3909, 0.575, 0.7885], ["O", 0.0075, 0.0247, 0.4562], ["O", 0.3865, 0.8891, 0.9899], ["O", 0.4084, 0.193, 0.9527], ["O", 0.5048, 0.1974, 0.5067], ["O", 0.0647, 0.3624, 0.5575], ["O", 0.2529, 0.8379, 0.7269], ["O", 0.8269, 0.8752, 0.894], ["O", 0.492, 0.0427, 0.4489], ["O", 0.8986, 0.3632, 0.9941], ["O", 0.0138, 0.7379, 0.8111], ["O", 0.2824, 0.2636, 0.688], ["O", 0.9172, 0.7846, 0.956], ["O", 0.2338, 0.9827, 0.4586], ["O", 0.2921, 0.7259, 0.9412], ["O", 0.3856, 0.6102, 0.4661], ["O", 0.91, 0.2594, 0.4898], ["O", 0.0104, 0.0924, 0.9136], ["P", 0.7382, 0.4094, 0.6974], ["P", 0.7061, 0.5706, 0.4899], ["O", 0.699, 0.0571, 0.7954], ["O", 0.5412, 0.7143, 0.9637], ["Mg", 0.5116, 0.5184, 0.6422], ["O", 0.6273, 0.219, 0.4418], ["O", 0.5957, 0.8976, 0.9065], ["Mg", 0.349, 0.7063, 0.7072], ["O", 0.9699, 0.4642, 0.7719], ["O", 0.8795, 0.1151, 0.7568], ["P", 0.2174, 0.5221, 0.6561], ["P", 0.7154, 0.9612, 0.9104], ["O", 0.1615, 0.1877, 0.4397], ["O", 0.1859, 0.5701, 0.8967], ["Mg", 0.9184, 0.2873, 0.7574], ["O", 0.7925, 0.6561, 0.4647], ["P", 0.9814, 0.8122, 0.7745], ["Mg", 0.2537, 0.4198, 0.8544], ["O", 0.8129, 0.3649, 0.4289], ["O", 0.5531, 0.0664, 0.6315], ["O", 0.9971, 0.3147, 0.7032], ["O", 0.9668, 0.9265, 0.6289], ["P", 0.4173, 0.0141, 0.646], ["P", 0.9373, 0.2814, 0.6644], ["O", 0.7947, 0.4528, 0.4987], ["P", 0.7195, 0.3939, 0.9201], ["O", 0.0739, 0.4775, 0.8404], ["O", 0.6862, 0.4942, 0.8847], ["Mg", 0.5706, 0.084, 0.8431], ["O", 0.2749, 0.8446, 0.8027], ["O", 0.4906, 0.9295, 0.8163], ["P", 0.9206, 0.0472, 0.6185], ["P", 0.5504, 0.7868, 0.6549], ["O", 0.4051, 0.3654, 0.0015], ["Mg", 0.1331, 0.6682, 0.849], ["O", 0.0827, 0.919, 0.7704], ["O", 0.8546, 0.6464, 0.8982], ["O", 0.6064, 0.5138, 0.4596], ["O", 0.2032, 0.5582, 0.5098], ["O", 0.9084, 0.0564, 0.831], ["O", 0.772, 0.0588, 0.6239], ["P", 0.4617, 0.3159, 0.7965], ["O", 0.8497, 0.5294, 0.8326], ["O", 0.1356, 0.1139, 0.5116], ["P", 0.8394, 0.0358, 0.7925], ["O", 0.9432, 0.1165, 0.5803], ["O", 0.4209, 0.0283, 0.6913], ["O", 0.1238, 0.5583, 0.6867], ["P", 0.9178, 0.7744, 0.9089], ["O", 0.6665, 0.8788, 0.6556], ["O", 0.3823, 0.8514, 0.4169], ["O", 0.4421, 0.8688, 0.6364], ["O", 0.2153, 0.7586, 0.4693], ["O", 0.5981, 0.7319, 0.4369], ["O", 0.4833, 0.2513, 0.7547], ["P", 0.3729, 0.2118, 0.9078], ["Mg", 0.0042, 0.204, 0.5354], ["P", 0.7625, 0.5969, 0.8633], ["O", 0.8451, 0.8681, 0.4332], ["O", 0.1982, 0.2905, 0.6161], ["O", 0.6121, 0.435, 0.6822], ["O", 0.3313, 0.6035, 0.6557], ["O", 0.1796, 0.5704, 0.432], ["O", 0.861, 0.8927, 0.7803], ["Mg", 0.9777, 0.5685, 0.7221], ["O", 0.6089, 0.3251, 0.9322], ["Mg", 0.3541, 0.1522, 0.7268], ["O", 0.7217, 0.0773, 0.8854], ["P", 0.4112, 0.8206, 0.8218], ["O", 0.6852, 0.0783, 0.6954], ["Mg", 0.8849, 0.1783, 0.8741], ["P", 0.296, 0.3376, 0.6507], ["P", 0.2133, 0.6146, 0.9389], ["O", 0.3975, 0.2591, 0.4413], ["O", 0.994, 0.4548, 0.4591], ["O", 0.6052, 0.1315, 0.9891], ["P", 0.1341, 0.0785, 0.4684], ["P", 0.2261, 0.9161, 0.7628], ["O", 0.7442, 0.3304, 0.7362], ["O", 0.2676, 0.4997, 0.9601], ["O", 0.5763, 0.68, 0.628], ["O", 0.0416, 0.7805, 0.8911], ["Mg", 0.6596, 0.168, 0.747], ["O", 0.8315, 0.3253, 0.9056], ["O", 0.0934, 0.6349, 0.966], ["O", 0.4899, 0.468, 0.7932], ["O", 0.186, 0.0154, 0.9608], ["P", 0.5035, 0.1806, 0.4631], ["O", 0.2241, 0.1712, 0.9075]]}, "structure_after_r2scan": {"lattice_angstrom": [[10.88, 0.0, 0.0], [0.0, 10.88, 0.0], [0.0, 0.0, 33.051]], "sites_fractional": [["Si", 0.9324, 0.9837, 0.4117], ["Si", 0.2705, 0.2463, 0.4096], ["Si", 0.0392, 0.5207, 0.4124], ["Si", 0.2305, 0.8704, 0.43], ["Si", 0.4719, 0.9757, 0.4041], ["Si", 0.7036, 0.2854, 0.406], ["Si", 0.4976, 0.6238, 0.4354], ["Si", 0.7442, 0.7607, 0.4188], ["Si", 0.1386, 0.3764, 0.3715], ["Si", 0.3658, 0.1154, 0.3645], ["Si", 0.099, 0.8886, 0.3735], ["Si", 0.4412, 0.5726, 0.3685], ["Si", 0.5927, 0.4062, 0.3615], ["Si", 0.845, 0.1411, 0.3719], ["Si", 0.6319, 0.8752, 0.3695], ["Si", 0.8742, 0.6281, 0.3759], ["Si", 0.9995, 0.2499, 0.3321], ["Si", 0.2362, 0.992, 0.3278], ["Si", 0.9958, 0.746, 0.3311], ["Si", 0.2609, 0.5032, 0.331], ["Si", 0.4951, 0.2467, 0.3267], ["Si", 0.747, 0.0027, 0.3279], ["Si", 0.5055, 0.7477, 0.3298], ["Si", 0.7565, 0.5049, 0.3288], ["Si", 0.125, 0.125, 0.288], ["Si", 0.375, 0.375, 0.288], ["Si", 0.125, 0.625, 0.288], ["Si", 0.375, 0.875, 0.288], ["Si", 0.625, 0.125, 0.288], ["Si", 0.875, 0.375, 0.288], ["Si", 0.625, 0.625, 0.288], ["Si", 0.875, 0.875, 0.288], ["Si", 0.0, 0.0, 0.2469], ["Si", 0.25, 0.25, 0.2469], ["Si", 0.0, 0.5, 0.2469], ["Si", 0.25, 0.75, 0.2469], ["Si", 0.5, 0.0, 0.2469], ["Si", 0.75, 0.25, 0.2469], ["Si", 0.5, 0.5, 0.2469], ["Si", 0.75, 0.75, 0.2469], ["Si", 0.125, 0.375, 0.2057], ["Si", 0.375, 0.125, 0.2057], ["Si", 0.125, 0.875, 0.2057], ["Si", 0.375, 0.625, 0.2057], ["Si", 0.625, 0.375, 0.2057], ["Si", 0.875, 0.125, 0.2057], ["Si", 0.625, 0.875, 0.2057], ["Si", 0.875, 0.625, 0.2057], ["Si", 0.0, 0.25, 0.1646], ["Si", 0.25, 0.0, 0.1646], ["Si", 0.0, 0.75, 0.1646], ["Si", 0.25, 0.5, 0.1646], ["Si", 0.5, 0.25, 0.1646], ["Si", 0.75, 0.0, 0.1646], ["Si", 0.5, 0.75, 0.1646], ["Si", 0.75, 0.5, 0.1646], ["Si", 0.125, 0.125, 0.1234], ["Si", 0.375, 0.375, 0.1234], ["Si", 0.125, 0.625, 0.1234], ["Si", 0.375, 0.875, 0.1234], ["Si", 0.625, 0.125, 0.1234], ["Si", 0.875, 0.375, 0.1234], ["Si", 0.625, 0.625, 0.1234], ["Si", 0.875, 0.875, 0.1234], ["Si", 0.9998, 0.995, 0.0801], ["Si", 0.2502, 0.2483, 0.0841], ["Si", 0.9997, 0.505, 0.0829], ["Si", 0.2465, 0.7482, 0.0824], ["Si", 0.4966, 0.0026, 0.0831], ["Si", 0.7511, 0.2494, 0.0825], ["Si", 0.5075, 0.4982, 0.0819], ["Si", 0.7497, 0.7521, 0.0809], ["Si", 0.1355, 0.3842, 0.0454], ["Si", 0.3687, 0.1245, 0.0419], ["Si", 0.1204, 0.8634, 0.0372], ["Si", 0.3826, 0.6326, 0.0437], ["Si", 0.6226, 0.3629, 0.0395], ["Si", 0.8738, 0.1233, 0.0401], ["Si", 0.6248, 0.8842, 0.0417], ["Si", 0.8712, 0.6216, 0.039], ["Si", 0.9972, 0.2713, 0.0085], ["Si", 0.2672, 0.9771, 0.0016], ["Si", 0.9981, 0.7312, 0.9944], ["Si", 0.2972, 0.4726, 0.007], ["Si", 0.4851, 0.2418, 0.9962], ["Si", 0.7064, 0.0429, 0.0012], ["Si", 0.4832, 0.7779, 0.0024], ["Si", 0.7793, 0.4599, 0.0026], ["O", 0.2971, 0.0885, 0.6216], ["P", 0.2299, 0.6339, 0.4698], ["O", 0.7409, 0.4989, 0.9559], ["O", 0.9073, 0.3312, 0.8217], ["O", 0.9572, 0.7771, 0.7369], ["O", 0.7571, 0.9941, 0.9562], ["O", 0.3794, 0.7901, 0.867], ["O", 0.4201, 0.1325, 0.8809], ["P", 0.6473, 0.0553, 0.6565], ["O", 0.2601, 0.0663, 0.7697], ["O", 0.137, 0.5388, 0.6161], ["P", 0.9422, 0.466, 0.8191], ["O", 0.3176, 0.3326, 0.8118], ["O", 0.3527, 0.3553, 0.8965], ["O", 0.9638, 0.3953, 0.6303], ["P", 0.1185, 0.1286, 0.9378], ["O", 0.8061, 0.5461, 0.7017], ["P", 0.0865, 0.4071, 0.6048], ["O", 0.3945, 0.3924, 0.6392], ["O", 0.5503, 0.2836, 0.8261], ["O", 0.4439, 0.7236, 0.7966], ["O", 0.2781, 0.5857, 0.8223], ["O", 0.5008, 0.7859, 0.6998], ["O", 0.7775, 0.3424, 0.6657], ["O", 0.0904, 0.2261, 0.9709], ["Mg", 0.4383, 0.8087, 0.9225], ["O", 0.67, 0.71, 0.8476], ["O", 0.6509, 0.6399, 0.5261], ["O", 0.3352, 0.5901, 0.7473], ["P", 0.8736, 0.3956, 0.4703], ["O", 0.9381, 0.1753, 0.6553], ["P", 0.3774, 0.5925, 0.7905], ["O", 0.9981, 0.0427, 0.4537], ["O", 0.3873, 0.8955, 0.9867], ["O", 0.4033, 0.1963, 0.9528], ["O", 0.4885, 0.2049, 0.5061], ["O", 0.0647, 0.3821, 0.562], ["O", 0.238, 0.858, 0.7338], ["O", 0.8136, 0.8864, 0.8954], ["O", 0.4888, 0.0521, 0.4478], ["O", 0.8938, 0.3661, 0.9917], ["O", 0.9996, 0.7543, 0.811], ["O", 0.2626, 0.2896, 0.6961], ["O", 0.9076, 0.7955, 0.9578], ["O", 0.2239, 0.0004, 0.4561], ["O", 0.2721, 0.7426, 0.9426], ["O", 0.3728, 0.6274, 0.4633], ["O", 0.9083, 0.2831, 0.4925], ["O", 0.0047, 0.0993, 0.9147], ["P", 0.7198, 0.4394, 0.7011], ["P", 0.6972, 0.5906, 0.4883], ["O", 0.686, 0.0788, 0.7987], ["O", 0.5329, 0.7187, 0.9621], ["Mg", 0.4898, 0.5469, 0.6473], ["O", 0.6233, 0.2299, 0.4438], ["O", 0.5831, 0.9178, 0.9094], ["Mg", 0.3375, 0.7327, 0.7129], ["O", 0.9538, 0.4916, 0.7734], ["O", 0.8585, 0.1407, 0.7581], ["P", 0.1973, 0.5508, 0.6623], ["P", 0.7058, 0.9757, 0.913], ["O", 0.1553, 0.2076, 0.4413], ["O", 0.1804, 0.5821, 0.8971], ["Mg", 0.9044, 0.3129, 0.7597], ["O", 0.7826, 0.6711, 0.4613], ["P", 0.9685, 0.8391, 0.7769], ["Mg", 0.2431, 0.4397, 0.8588], ["O", 0.809, 0.3714, 0.4294], ["O", 0.5286, 0.0965, 0.6338], ["O", 0.9799, 0.339, 0.7049], ["O", 0.9395, 0.9579, 0.628], ["P", 0.3936, 0.0403, 0.6474], ["P", 0.9164, 0.3107, 0.6664], ["O", 0.7853, 0.4727, 0.4974], ["P", 0.7085, 0.4061, 0.9206], ["O", 0.0564, 0.4998, 0.8421], ["O", 0.671, 0.509, 0.8862], ["Mg", 0.5618, 0.1004, 0.8466], ["O", 0.2621, 0.8657, 0.8092], ["O", 0.4815, 0.9453, 0.8179], ["P", 0.8948, 0.08, 0.6189], ["P", 0.5309, 0.816, 0.6567], ["O", 0.401, 0.3731, 0.9983], ["Mg", 0.1151, 0.6817, 0.8511], ["O", 0.0709, 0.9457, 0.7764], ["O", 0.8384, 0.6597, 0.9002], ["O", 0.5952, 0.5291, 0.4597], ["O", 0.1877, 0.5725, 0.5062], ["O", 0.9009, 0.0838, 0.8318], ["O", 0.7467, 0.0931, 0.6255], ["P", 0.451, 0.3358, 0.7998], ["O", 0.8313, 0.5499, 0.8337], ["O", 0.1214, 0.1233, 0.5115], ["P", 0.826, 0.0613, 0.7949], ["O", 0.9165, 0.1504, 0.5809], ["O", 0.3937, 0.0536, 0.6926], ["O", 0.0999, 0.5872, 0.691], ["P", 0.904, 0.7862, 0.911], ["O", 0.6458, 0.9096, 0.656], ["O", 0.3725, 0.8644, 0.4157], ["O", 0.4226, 0.8959, 0.6376], ["O", 0.2036, 0.7758, 0.4675], ["O", 0.5874, 0.7438, 0.4339], ["O", 0.4717, 0.2731, 0.7573], ["P", 0.3635, 0.2235, 0.9091], ["Mg", 0.0032, 0.2262, 0.5379], ["P", 0.7443, 0.6141, 0.8657], ["O", 0.8426, 0.8775, 0.4303], ["O", 0.1774, 0.3146, 0.6254], ["O", 0.5932, 0.4657, 0.6865], ["O", 0.3103, 0.633, 0.6608], ["O", 0.1682, 0.5913, 0.4283], ["O", 0.8482, 0.9183, 0.7833], ["Mg", 0.9553, 0.6037, 0.7265], ["O", 0.6004, 0.3314, 0.9307], ["Mg", 0.3398, 0.1738, 0.7322], ["O", 0.7147, 0.0912, 0.8875], ["P", 0.4023, 0.8377, 0.8257], ["O", 0.6616, 0.1075, 0.6974], ["Mg", 0.8763, 0.1903, 0.8787], ["P", 0.2749, 0.3655, 0.6594], ["P", 0.2022, 0.6258, 0.94], ["O", 0.3947, 0.2696, 0.4389], ["O", 0.9851, 0.4743, 0.4577], ["O", 0.6003, 0.1371, 0.9878], ["P", 0.1234, 0.0938, 0.4679], ["P", 0.2146, 0.9377, 0.7697], ["O", 0.7285, 0.3575, 0.7389], ["O", 0.2613, 0.5134, 0.9606], ["O", 0.5556, 0.7071, 0.6307], ["O", 0.026, 0.7907, 0.8916], ["Mg", 0.6488, 0.1936, 0.7509], ["O", 0.8224, 0.344, 0.9044], ["O", 0.0776, 0.6372, 0.9648], ["O", 0.4784, 0.4881, 0.7963], ["O", 0.185, 0.0204, 0.9596], ["P", 0.4962, 0.1895, 0.4626], ["O", 0.2143, 0.1856, 0.9086]]}, "definitions": "The barrier for holes is the channel's valence edge less the insulator's, and that for electrons is the insulator's conduction edge less the channel's. By our own rule, the glass's valence edge passes over one filled level for every 20 anions, which in oxides usually puts it 0.2 to 0.7 eV under the highest, and with nitrogen can put it further. Its conduction edge passes over up to as many empty levels that are spread over fewer than ten atoms.", "notes_on_the_results": {"why_null": "Most of this design's stacks have no gap, so charge can cross their interfaces and pin the line-up. The mean barriers are left null, as are those of each stack with no gap."}, "run_times": ["r²SCAN and HSE06 on the channel's crystal in our DFT code (8 atoms): 26 s on 16 vCPUs (Intel Xeon).", "melt, quench and vibrations of the glass with PET-MAD, 6 runs (113 atoms): 2,626 to 3,773 s each on 4 vCPUs (AMD EPYC).", "r²SCAN relaxation of the glass in our DFT code, 6 runs (113 atoms): 287 to 612 s each on 16 vCPUs (AMD EPYC, Intel Xeon).", "levels of the glass in our DFT code, once with HSE06 and twice with dielectric-dependent PBE0, 6 runs (113 atoms): 266 to 525 s each on 16 vCPUs (AMD EPYC).", "melt and quench of the insulator on the channel with PET-MAD, 10 runs (226 atoms): 773 to 1,288 s each on 16 vCPUs (AMD EPYC, Intel Xeon).", "r²SCAN relaxation of the stack in our DFT code, 10 runs (226 atoms): 145 to 548 s each on 16 vCPUs (AMD EPYC, Intel Xeon)."]}